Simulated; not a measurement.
{"formula": "CaSn3Se4", "space_group": "Pm", "property": "band gap under pressure", "method": {"name": "r²SCAN+rVV10, from cells of slightly less and more volume with the shape and atoms relaxed, at 0 K", "program": "dft", "known_error": "In our tests of r²SCAN on nine mostly stiff crystals without moments, the gap's dE/d ln V was on average 1.0 eV from the measured one and its dE/dP 7 meV per GPa, though a soft crystal's error per GPa can be many times that."}, "notes": ["The slopes leave out spin–orbit coupling, which can change them."], "caution": "Some of these results are doubtful; see the notes after them.", "structure": {"cell": {"a": 4.314, "b": 4.197, "c": 11.948, "beta": 96.36}, "sites": [["Ca", "1a", 0, 0, 0], ["Sn", "1a", 0.1027, 0, 0.5094], ["Sn", "1b", 0.4648, 0.5, 0.7503], ["Sn", "1b", 0.5771, 0.5, 0.2527], ["Se", "1a", 0.1198, 0, 0.2547], ["Se", "1a", 0.8923, 0, 0.7557], ["Se", "1b", 0.4962, 0.5, 0.9849], ["Se", "1b", 0.6787, 0.5, 0.4835]], "relaxed_in": "r²SCAN+rVV10", "starting_structure": "a calculated one from the Open Quantum Materials Database"}, "values": {"gap_slope_with_pressure_meV_per_GPa": null, "gap_slope_with_log_volume_eV": null, "least_direct_gap_slope_with_log_volume_eV": null, "hydrostatic_bulk_modulus_GPa": 38.9}, "ground_state": {"method": "r²SCAN+rVV10", "program": "dft", "energy_above_hull_meV_per_atom": 43, "band_gap_eV": 0.46, "band_gap_with_spin_orbit_eV": 0.39, "magnetic_order": "none"}, "notes_on_the_results": {"notes": ["With 2% less and more volume (steps of 0.02 in ln V), and the shape and atoms relaxed, the pressure changes by +0.83 and −0.73 GPa, which is a bulk modulus of 38.9 GPa. Each 1% of volume changes a by 0.40%, b by 0.23% and c by 0.34%, and the angles too.", "The r²SCAN+rVV10 gap changes by −76 meV when squeezed and by +85 meV when stretched. Those make no single slope. The squeezed side alone gives a dE/d ln V of 3.79 eV and the stretched side 4.26, and neither counts as a result.", "The least direct gap changes by −32 meV when squeezed and by +41 meV when stretched. Those make no single slope. The squeezed side alone gives a dE/d ln V of 1.58 eV and the stretched side 2.07, and neither counts as a result.", "The remaining notes are on the crystal's structure and ground state.", "In r²SCAN+rVV10, a gap as narrow as this crystal's is often half the real one, or less."]}, "run_times": {"this_property": ["r²SCAN+rVV10 relaxation in a fixed cell, 7 runs (8 atoms, 168 k-points): from 12 s (1 step) to 34 s (7 steps) on 16 vCPUs (AMD EPYC), summing to 2.9 min.", "r²SCAN+rVV10 single point with band energies, 3 runs (8 atoms, bands at 61 k-points): from 10 s to 15 s (both of those: 100 k-points) on 16 vCPUs (AMD EPYC), summing to 37 s.", "Together these used 56 vCPU-minutes."]}}